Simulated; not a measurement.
{"formula": "Au4InGaSn2", "space_group": "Imma", "property": "electric field gradients and quadrupole couplings", "method": {"name": "r²SCAN", "program": "dft", "known_error": "In our tests on 74 crystals, 83 quadrupole couplings of various elements lay typically 10% from the measured ones, and within 25% four times in five, though small ones can be far off."}, "notes": ["Spin–orbit coupling is left out, which can move the gradients at and beside Au, In and Sn. In our tests it moved some heavy elements' by next to nothing, and Bi's in Bi₂Se₃ by over half."], "caution": "Some of these results are doubtful; see the notes after them.", "values": {"sites": null}, "structure": {"cell": {"a": 8.095, "b": 7.763, "c": 11.218}, "sites": [["Au", "8h", 0, 0.0192, 0.25], ["Au", "8i", 0.2502, 0.25, 0.4902], ["In", "4a", 0, 0, 0], ["Ga", "4c", 0.25, 0.25, 0.25], ["Sn", "4b", 0, 0, 0.5], ["Sn", "4d", 0.25, 0.25, 0.75]], "relaxed_in": "r²SCAN", "starting_structure": "a calculated one from the Alexandria database"}, "ground_state": {"method": "r²SCAN", "program": "dft", "energy_above_hull_meV_per_atom": 79, "magnetic_order": "none"}, "notes_on_the_results": {"notes": ["The gradients are for atoms at rest. Vzz is the tensor's principal value of largest size, in 10²¹ V/m², and η its asymmetry. C_Q is the size of eQVzz/h, for ¹⁹⁷Au, which has spin 3/2 and Q = +547 mb (Stone, IAEA, INDC(NDS)-0833, 2021). A site's number counts its element's sites in the structure's order. None is given as a value, since a gradient at Au didn't settle.", "At Au1, Vzz = +1.04 at 52° to its shortest bond (to Ga) and η = 0.43, so ¹⁹⁷Au has C_Q = 13.7 MHz and its NQR line at 7.06 MHz. A coarser mesh of k-points changes it by 17%.", "The gradient at Au2 didn't settle, since its Vzz of about −2.44 changes by 0.74 on a coarser mesh of k-points.", "By Löwdin's projections, Au1's d orbitals hold 9.62 electrons, and dxy + dx²−y² − (dxz + dyz)/2 − dz² is −0.01, with z along the axis of Vzz. These counts move charge from anions to cations, so they compare only between sites with like neighbours, and to about 0.03 electron. A positive imbalance makes Vzz more positive, but uneven p orbitals, which aren't counted, often outweigh it.", "Vzz at other sites: In +3.54, Ga +2.13 (with η = 0.84, so of unsure sign), Sn1 +4.01, Sn2 +1.47. Vzz at Sn2 is unsure, since it changes much with the k-points.", "At another element's site that isn't called unsure, a coarser mesh of k-points may change the gradient by up to a quarter, or by 0.04 × 10²¹ V/m² where it is small."]}, "run_times": {"this_property": ["r²SCAN single point with electric field gradients, 2 runs (16 atoms, 800 eV cutoff): 56 s (288 k-points) and 1.8 min (8×8×8 k-mesh) on 16 vCPUs (Intel Xeon).", "r²SCAN single point (16 atoms, 288 k-points): 48 s on 16 vCPUs (Intel Xeon).", "Together these used 57 vCPU-minutes."]}}